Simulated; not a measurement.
{"material": "amorphous Nb₀.₉Si₀.₁O₂.₄₅ on 4H-SiC", "family": "amorphous insulators on GaN and silicon carbide", "design": {"channel": "4H-SiC", "host": "Nb", "guest": "Si", "share": 0.1, "nitrogen": 0}, "what": "one cell of amorphous Nb₀.₉Si₀.₁O₂.₄₅", "formula": "Nb26O71Si3", "method": "Quenched from the melt with the learned potential PET-MAD, which also gave the vibrations, and relaxed with its cell in r²SCAN (our DFT code). The gap with vibrations is from one snapshot, so its difference from the gap at rest is noisy. A gap is at Γ. It passes over one filled level for every 20 anions, and up to as many empty ones that are spread over fewer than ten atoms. The number of empty levels that are passed over is 1 in r²SCAN, 0 in HSE06, and in dielectric-dependent PBE0 0 at rest and 1 in the snapshot. So those four gaps may not all end on the same level. With no empty level passed over in each, and the same filled ones, the gaps would be 3.55, 4.59, 5.44 and 5.04 eV. Our DFT code is version 0.2.0, and VASP is version 6.6.1, in our patched build r10. PET-MAD gives forces in two ways, as the gradient of its energy and by a quicker direct prediction, which needn't agree with it. This cell was quenched with the gradient, and the glasses in the method's own check against measurements with the direct forces. The optical permittivity is from r²SCAN in VASP.", "check_against_measurements": {"summary": "Barriers for holes were compared with 18 photoemission values from three groups, mostly of simple oxides on GaN. A change of insulator within one group's values was 0.63 eV off, against 1.03 eV for predicting no change, but among the metal oxides alone it was hardly better than predicting no change. Barriers for electrons failed the same check (1.6 eV off, no better than no change), and oxynitrides, the interface's own dipole and the other properties are unchecked.", "properties": {"barrier for holes": {"bar": "missed, with an error in a change of 0.63 eV, where 0.5 was allowed and predicting no change gives 1.03", "least_change_taken_as_resolved": "0.65 eV"}}, "failed": {"barrier for electrons": "an error in a change of 1.63 eV, against a bar of 0.50 and 1.60 for predicting no change"}}, "known_limit": "Against 12 measured cases on GaN and SiC, ten of this method's conduction edges were within about 0.8 eV, as often high as low. MgO's was about 3 eV too low, and that of an oxide of Al and Ti 1.5 eV too high. So a change in the barrier for electrons between insulators was no better than predicting none.", "caveats": ["By our own rule, a cell is partly crystallised if its cations' strongest Bragg peak is over half a perfect crystal's. Glassy ones have 0.15 to 0.4 of it, and some lie between.", "The hybrid's gaps of these glasses can miss those of real films by about 2 eV either way. Silica's is 9.9 eV against a measured 8.9 (Afanas'ev and Stesmans, 2000), and MgO's barriers on GaN are 2.3 eV for holes and 0.1 for electrons, against a measured 1.2 and 2.8 (Supardan and colleagues, 2019)."], "quench_ps": 13.8, "partly_crystallised": false, "density_g_cm3": 3.58, "optical_permittivity_zz": 3.855, "gap_ev": {"r2scan": 3.668, "hse06": 4.592, "dielectric_dependent_pbe0": 5.444, "dielectric_dependent_pbe0_with_vibrations": 5.231}, "cations": {"Nb": {"anions_around": 5.231, "median_bond_angstrom": 1.945}, "Si": {"anions_around": 4.0, "median_bond_angstrom": 1.631}}, "largest_force_left_ev_angstrom": 0.037, "structure_from_learned_potential": {"lattice_angstrom": [[11.889, 0.0, 0.0], [0.0, 11.889, 0.0], [0.0, 0.0, 11.889]], "sites_fractional": [["O", 0.3494, 0.0009, 0.2897], ["Si", 0.4202, 0.7999, 0.7739], ["O", 0.8041, 0.6344, 0.0069], ["O", 0.9101, 0.7638, 0.8805], ["Nb", 0.69, 0.6245, 0.1092], ["O", 0.2867, 0.7088, 0.0128], ["O", 0.0967, 0.1203, 0.3823], ["Nb", 0.7208, 0.496, 0.3377], ["O", 0.6044, 0.7496, 0.075], ["O", 0.1047, 0.3023, 0.9909], ["Nb", 0.2165, 0.1312, 0.2421], ["O", 0.318, 0.1411, 0.117], ["O", 0.0841, 0.9059, 0.9217], ["O", 0.4612, 0.8729, 0.6641], ["O", 0.9683, 0.9361, 0.3445], ["Nb", 0.5932, 0.8966, 0.9918], ["Nb", 0.9543, 0.0859, 0.4138], ["Nb", 0.2207, 0.2383, 0.7538], ["O", 0.7832, 0.6077, 0.2416], ["Nb", 0.9857, 0.2124, 0.9248], ["O", 0.1765, 0.8406, 0.1225], ["O", 0.4107, 0.671, 0.7358], ["O", 0.2957, 0.8388, 0.8109], ["Nb", 0.8001, 0.2355, 0.1818], ["O", 0.0697, 0.7226, 0.2439], ["O", 0.9303, 0.8757, 0.0982], ["O", 0.739, 0.9138, 0.9611], ["O", 0.5304, 0.0432, 0.9505], ["O", 0.6342, 0.4922, 0.0544], ["O", 0.9576, 0.0399, 0.5715], ["O", 0.4295, 0.461, 0.1285], ["O", 0.8881, 0.961, 0.7768], ["Nb", 0.5041, 0.4131, 0.9946], ["O", 0.9319, 0.0763, 0.9719], ["O", 0.7729, 0.07, 0.4797], ["O", 0.5852, 0.7075, 0.557], ["O", 0.3156, 0.6502, 0.2347], ["O", 0.7177, 0.3985, 0.6803], ["O", 0.5629, 0.2578, 0.7136], ["O", 0.1482, 0.2639, 0.2037], ["Nb", 0.2312, 0.8494, 0.9591], ["Nb", 0.9234, 0.9097, 0.928], ["Nb", 0.5726, 0.3495, 0.5925], ["O", 0.1563, 0.5079, 0.1428], ["O", 0.2103, 0.577, 0.7933], ["O", 0.6214, 0.4951, 0.4724], ["O", 0.4944, 0.5051, 0.6321], ["O", 0.3489, 0.4171, 0.3463], ["Nb", 0.0588, 0.385, 0.1241], ["Nb", 0.3914, 0.1154, 0.976], ["O", 0.9187, 0.2735, 0.0834], ["O", 0.3107, 0.3594, 0.7895], ["O", 0.8706, 0.2879, 0.8467], ["O", 0.0877, 0.1594, 0.8163], ["O", 0.725, 0.3613, 0.2612], ["O", 0.4304, 0.3206, 0.5352], ["O", 0.2399, 0.2215, 0.6026], ["Nb", 0.1863, 0.6707, 0.1394], ["Nb", 0.2864, 0.3141, 0.4631], ["O", 0.5438, 0.9416, 0.1477], ["O", 0.9651, 0.4815, 0.0302], ["O", 0.9336, 0.26, 0.4703], ["Nb", 0.0989, 0.4973, 0.6886], ["O", 0.3291, 0.9593, 0.9998], ["O", 0.5932, 0.1001, 0.3336], ["O", 0.2555, 0.4801, 0.6135], ["O", 0.9772, 0.3973, 0.2686], ["Nb", 0.9538, 0.6112, 0.9376], ["O", 0.0923, 0.3527, 0.7298], ["O", 0.4458, 0.4978, 0.8821], ["O", 0.3041, 0.195, 0.3712], ["O", 0.6394, 0.3394, 0.9103], ["O", 0.8434, 0.4883, 0.4313], ["O", 0.4459, 0.2662, 0.9872], ["Si", 0.5295, 0.5877, 0.5257], ["O", 0.0229, 0.5064, 0.5536], ["O", 0.7533, 0.1404, 0.7154], ["Nb", 0.8206, 0.0183, 0.6482], ["O", 0.4363, 0.6041, 0.43], ["Nb", 0.4174, 0.538, 0.2778], ["O", 0.0768, 0.6727, 0.0047], ["O", 0.1134, 0.0237, 0.1906], ["O", 0.7005, 0.166, 0.1038], ["O", 0.72, 0.8918, 0.6189], ["O", 0.5789, 0.565, 0.2596], ["Nb", 0.0355, 0.879, 0.2098], ["Nb", 0.9829, 0.3964, 0.4292], ["Si", 0.6465, 0.1172, 0.4599], ["Nb", 0.3462, 0.5223, 0.7436], ["O", 0.5147, 0.8228, 0.8715], ["Nb", 0.5754, 0.8717, 0.5573], ["O", 0.6454, 0.2506, 0.4887], ["O", 0.9845, 0.5556, 0.7929], ["O", 0.3136, 0.1335, 0.8412], ["O", 0.5666, 0.0359, 0.5372], ["O", 0.8665, 0.137, 0.2843], ["Nb", 0.718, 0.2905, 0.7888], ["O", 0.1417, 0.3698, 0.4338], ["Nb", 0.4981, 0.9771, 0.2905], ["O", 0.5382, 0.8647, 0.3963]]}, "structure_after_r2scan": {"lattice_angstrom": [[11.864, 0.058, 0.115], [0.058, 12.034, -0.012], [0.115, -0.012, 11.812]], "sites_fractional": [["O", 0.3501, 0.0019, 0.3001], ["Si", 0.4217, 0.7973, 0.7746], ["O", 0.8029, 0.6364, 0.0099], ["O", 0.9127, 0.7664, 0.8843], ["Nb", 0.6828, 0.6265, 0.1113], ["O", 0.2847, 0.71, 0.01], ["O", 0.0997, 0.1207, 0.384], ["Nb", 0.7221, 0.4946, 0.3343], ["O", 0.6014, 0.7537, 0.0794], ["O", 0.108, 0.3002, 0.9853], ["Nb", 0.2182, 0.1303, 0.2443], ["O", 0.3266, 0.1364, 0.121], ["O", 0.0831, 0.9067, 0.9209], ["O", 0.4637, 0.868, 0.663], ["O", 0.9699, 0.9405, 0.348], ["Nb", 0.5907, 0.8971, 0.9926], ["Nb", 0.9551, 0.0893, 0.4164], ["Nb", 0.2209, 0.2412, 0.755], ["O", 0.7832, 0.6056, 0.2396], ["Nb", 0.9853, 0.2115, 0.9229], ["O", 0.1765, 0.8398, 0.1216], ["O", 0.4122, 0.6694, 0.7389], ["O", 0.2958, 0.8376, 0.8092], ["Nb", 0.8026, 0.2348, 0.1818], ["O", 0.0705, 0.7261, 0.246], ["O", 0.9306, 0.8812, 0.1025], ["O", 0.7382, 0.9136, 0.9645], ["O", 0.5325, 0.043, 0.9472], ["O", 0.6288, 0.5023, 0.0435], ["O", 0.9573, 0.0412, 0.5744], ["O", 0.431, 0.4578, 0.132], ["O", 0.8825, 0.9607, 0.78], ["Nb", 0.5022, 0.4128, 0.9941], ["O", 0.9355, 0.0773, 0.9714], ["O", 0.7732, 0.0691, 0.4806], ["O", 0.5886, 0.7044, 0.5537], ["O", 0.3123, 0.6461, 0.2335], ["O", 0.7179, 0.3939, 0.6776], ["O", 0.5591, 0.2608, 0.7163], ["O", 0.1507, 0.2597, 0.1984], ["Nb", 0.2296, 0.8541, 0.9579], ["Nb", 0.9201, 0.9094, 0.9311], ["Nb", 0.5722, 0.349, 0.5932], ["O", 0.1557, 0.5071, 0.1381], ["O", 0.2074, 0.5772, 0.7962], ["O", 0.6204, 0.4929, 0.4692], ["O", 0.4948, 0.5059, 0.6327], ["O", 0.348, 0.4207, 0.3488], ["Nb", 0.0629, 0.3835, 0.1202], ["Nb", 0.3944, 0.1174, 0.9754], ["O", 0.9212, 0.2749, 0.0818], ["O", 0.3096, 0.3622, 0.7875], ["O", 0.8685, 0.2824, 0.8441], ["O", 0.0877, 0.1599, 0.8108], ["O", 0.7229, 0.3621, 0.2548], ["O", 0.4302, 0.3251, 0.5351], ["O", 0.2414, 0.2246, 0.6028], ["Nb", 0.1846, 0.6708, 0.1353], ["Nb", 0.2876, 0.3152, 0.4627], ["O", 0.5391, 0.9462, 0.1467], ["O", 0.9678, 0.4787, 0.0256], ["O", 0.9333, 0.2589, 0.4733], ["Nb", 0.0974, 0.4987, 0.6878], ["O", 0.3266, 0.9631, 0.9945], ["O", 0.5957, 0.0995, 0.3332], ["O", 0.2534, 0.4835, 0.6133], ["O", 0.9801, 0.3923, 0.2673], ["Nb", 0.9507, 0.6101, 0.9402], ["O", 0.0924, 0.3575, 0.7354], ["O", 0.4396, 0.4965, 0.8846], ["O", 0.3084, 0.1992, 0.3683], ["O", 0.6409, 0.3399, 0.9126], ["O", 0.8421, 0.4835, 0.4285], ["O", 0.4475, 0.266, 0.9875], ["Si", 0.5305, 0.5867, 0.5252], ["O", 0.019, 0.5013, 0.554], ["O", 0.7475, 0.1376, 0.7149], ["Nb", 0.819, 0.0166, 0.6492], ["O", 0.4366, 0.6049, 0.4308], ["Nb", 0.416, 0.5392, 0.2789], ["O", 0.0724, 0.6704, 0.0091], ["O", 0.1195, 0.021, 0.1941], ["O", 0.7076, 0.1631, 0.1033], ["O", 0.7223, 0.8896, 0.6157], ["O", 0.5793, 0.5661, 0.2557], ["Nb", 0.0363, 0.8805, 0.2128], ["Nb", 0.9826, 0.3932, 0.4296], ["Si", 0.6456, 0.1143, 0.4611], ["Nb", 0.3439, 0.5234, 0.7453], ["O", 0.5144, 0.8224, 0.8722], ["Nb", 0.5791, 0.8678, 0.5548], ["O", 0.643, 0.2466, 0.4897], ["O", 0.9819, 0.5605, 0.7919], ["O", 0.3144, 0.1398, 0.8429], ["O", 0.5661, 0.0317, 0.537], ["O", 0.8693, 0.1396, 0.2867], ["Nb", 0.7166, 0.2877, 0.7879], ["O", 0.1413, 0.3663, 0.4333], ["Nb", 0.499, 0.9789, 0.2938], ["O", 0.5433, 0.8638, 0.3937]]}, "run_times": ["r²SCAN and HSE06 on the channel's crystal in our DFT code (8 atoms): 8 s on 16 vCPUs (Intel Xeon).", "melt and quench of the insulator on the channel with PET-MAD, 10 runs (273 atoms): 707 to 6,303 s each on 16 vCPUs (AMD EPYC, Intel Xeon).", "r²SCAN relaxation of the stack in our DFT code, 10 runs (369 atoms): 244 to 943 s each on 16 vCPUs (AMD EPYC, Intel Xeon).", "melt, quench and vibrations of the glass with PET-MAD, on its energy's gradient, 6 runs (100 atoms): 3,051 to 4,441 s each on 4 vCPUs (AMD EPYC).", "r²SCAN relaxation of the glass in our DFT code, 6 runs (100 atoms): 142 to 610 s each on 16 vCPUs (AMD EPYC, Intel Xeon).", "levels of the glass in our DFT code, once with HSE06 and twice with dielectric-dependent PBE0, 6 runs (100 atoms): 265 to 625 s each on 16 vCPUs (AMD EPYC, Intel Xeon)."]}